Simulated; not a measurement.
{"material": "amorphous SiO₂/largely crystalline HfO₂ with an oxide layer of 75% B and 25% Tm", "family": "dipole layers between amorphous silica and largely crystalline hafnia", "design": {"dopant": "Tm", "codopant": "B", "share": 75}, "added_cations_1e14_per_cm2": {"B": 5.44, "Tm": 1.81}, "method": "Learned potentials made this structure. NEP89 quenched the two films, and PET-MAD relaxed them, and then, with every mass set to 25 u, melted the middle of the stack at 5000 K, held it at 3200 K for 4.5 ps, cooled it to 1400 K in 9 ps and then to 100 K, and relaxed it. r²SCAN in our DFT code at 500 eV (PAW, Γ point, dipole correction) then relaxed it for up to 12 steps, towards 0.12 eV/Å. Atoms tagged 0 stayed where the potentials put them, and those tagged 2 moved as one body. The undoped stacks' and crystalline oxides' values were calculated beforehand in our DFT code, with the same PAW files. A threshold shift is the vacuum step of a blank, which is the same stack with a layer of HfO₂, less this stack's. The learned potential is poor for open 4f shells, so it melted Lu in place of Tm, and only the DFT relaxation tells the two apart. There Tm is trivalent, with its 4f electrons held in the core, so their levels are left out of the gap.", "check_against_measurements": "This method missed its check: for six elements, differences between mean shifts were 0.32 V off, where 0.25 was allowed and predicting no change gives 0.44. That supports a large change's direction, and not its size. The other quantities are unchecked. No measured shift was compared for B. No measured shift was compared for Tm.", "limits": "There is no silicon channel, gate metal or fixed charge, and the layer was put at the interface by hand. The potentials have no explicit long-range electrostatics. PET-MAD's energies favour large dipoles more than r²SCAN's do, so it probably exaggerates differences between layers. The slab's free faces can set its gap. The melt's height is fixed by an assumed volume for each oxide, which the added thickness mostly repeats.", "note": "This is one small glass. Its step scatters from glass to glass by 0.6 to 1.2 V, depending on the layer, so only the mean of many is a prediction. A state's shares are as our DFT code divides it among the atoms, and another division would give other shares.", "caution": "Some of these results are doubtful; see the notes after them.", "zero_of_the_shifts": "The blank only adds HfO₂ to HfO₂, which should shift nothing, yet its vacuum step lies 0.26 ± 0.05 V from that of the stack with no layer, for an unknown cause. So the zero of these shifts is unsure by about that much, and those from the blank were mostly more negative than the measured ones. This layer's mean shift is negative from the blank and positive from the stack with no layer, so the calculation doesn't show which way it moves a threshold.", "threshold_shift_of_all_cells_V": {"mean": -0.228, "standard_error": 0.086, "cells": 127, "mean_from_the_stack_with_no_layer": 0.036}, "r2SCAN": {"vacuum_step_hafnia_less_silica_eV": -1.114, "slab_gap_eV": 4.187, "highest_filled_state_shares": {"O": 0.95, "Si": 0.0, "Hf": 0.03, "B": 0.02, "Tm": 0.01}, "lowest_empty_state_shares": {"O": 0.39, "Si": 0.0, "Hf": 0.61, "B": 0.0, "Tm": 0.0}, "threshold_shift_V": -0.348, "largest_force_left_eV_per_angstrom": 0.091, "dopants": {"B": {"effective_coordination_number": 2.74, "oxygen_bond_angstrom": 1.349, "share_of_its_oxygens_on_Si": 0.25, "share_of_its_oxygens_on_Hf": 0.5}, "Tm": {"effective_coordination_number": 4.95, "oxygen_bond_angstrom": 2.158, "share_of_its_oxygens_on_Si": 0.27, "share_of_its_oxygens_on_Hf": 0.36}}, "Si_O_Si_bridges": 44, "oxygens_on_one_Si": 8, "O_O_bonds": 0}, "structure_from_the_learned_potentials": {"cell_angstrom": [10.5, 10.5, 29.0], "elements": "O Si O O O O O O O O O O O Si Si Si O O Si Si O O O O Si Si O Si Si O Si O Si O O O O Si O Si Si O O O Si O O O O O Si O O O O O O O Si O Si O Si O O Si Si Si Si O O O Hf O O Hf Hf O O O O O O O O O O O O Hf O O O Hf O Hf O O O O O O Hf O Hf O O Hf Hf Hf O O Hf O O O Hf Hf O O O O Hf O Hf Hf O Hf O Hf O Hf O O Hf Hf O O O Hf O O O Hf O B B O B Tm Tm O O B O O O O O B B O O O", "tags": "01100111000100001100110111110001100100111000001010010110000111100011001111121122222111212221111211212221112211212222112211212122112221122211121211111111111111111111", "positions_angstrom": [[9.02, 7.674, 6.204], [9.42, 7.289, 15.126], [2.969, 7.093, 10.902], [6.569, 7.898, 8.814], [5.704, 0.952, 7.855], [5.392, 3.029, 18.096], [5.394, 8.687, 11.407], [2.703, 1.89, 9.589], [7.184, 9.766, 6.266], [5.627, 4.313, 5.638], [6.888, 3.154, 7.522], [0.471, 4.471, 12.83], [9.786, 10.264, 6.163], [10.114, 6.482, 6.542], [3.222, 9.884, 6.484], [6.782, 3.162, 5.894], [9.032, 8.092, 13.666], [2.341, 8.859, 12.73], [4.653, 4.762, 6.903], [9.652, 3.538, 6.178], [5.629, 6.19, 10.542], [0.918, 5.812, 10.521], [3.261, 10.345, 8.036], [5.258, 2.795, 9.873], [5.525, 7.157, 11.868], [2.346, 6.079, 9.832], [2.003, 9.95, 10.362], [8.385, 7.42, 12.269], [9.175, 4.836, 8.8], [6.327, 1.685, 5.404], [5.993, 0.391, 6.331], [6.923, 10.254, 10.11], [1.59, 10.074, 11.938], [0.166, 2.249, 6.037], [3.303, 5.57, 6.479], [9.286, 6.122, 11.988], [5.41, 5.811, 7.869], [2.508, 6.942, 6.896], [2.256, 0.948, 12.577], [3.784, 1.551, 12.546], [7.664, 8.932, 9.512], [2.224, 7.022, 8.488], [3.272, 8.268, 6.403], [9.987, 6.098, 8.134], [8.67, 9.215, 6.694], [1.891, 0.118, 5.862], [8.367, 8.233, 10.851], [4.352, 3.371, 7.74], [4.82, 0.66, 11.689], [10.084, 5.055, 5.731], [0.534, 0.724, 6.566], [9.607, 4.168, 10.243], [1.067, 7.062, 6.184], [0.021, 10.069, 12.039], [6.907, 6.952, 12.687], [8.748, 9.251, 8.316], [8.274, 3.358, 5.322], [9.363, 3.619, 7.761], [5.638, 2.512, 8.328], [3.607, 2.998, 11.805], [6.097, 10.15, 11.554], [7.117, 10.266, 12.762], [10.309, 5.058, 11.381], [4.597, 10.316, 5.764], [0.81, 0.624, 8.195], [6.348, 6.304, 9.069], [3.634, 3.105, 10.168], [2.801, 7.343, 12.489], [2.168, 0.381, 9.085], [7.698, 5.417, 9.064], [9.967, 3.103, 16.021], [3.091, 4.618, 9.754], [0.116, 7.794, 17.982], [7.367, 8.804, 20.101], [1.92, 9.101, 17.789], [2.011, 0.788, 23.245], [1.8, 10.248, 19.581], [1.713, 6.616, 18.604], [3.76, 7.187, 23.677], [3.76, 9.994, 23.618], [7.259, 9.996, 23.625], [7.262, 1.937, 23.676], [3.761, 4.745, 23.623], [7.298, 0.671, 19.152], [7.233, 3.545, 20.092], [5.59, 8.334, 18.178], [9.001, 4.791, 21.669], [10.153, 0.524, 17.563], [9.01, 7.512, 21.861], [9.01, 0.79, 23.248], [5.509, 10.039, 21.664], [1.898, 2.354, 15.896], [3.997, 6.066, 19.382], [5.763, 9.947, 19.516], [0.293, 8.858, 19.877], [2.011, 6.039, 23.25], [4.673, 0.742, 18.454], [1.739, 6.431, 13.329], [9.0, 10.04, 21.663], [8.797, 8.719, 18.065], [7.259, 4.747, 23.631], [5.51, 4.791, 21.668], [5.512, 0.79, 23.249], [3.687, 7.29, 16.279], [5.588, 4.614, 19.437], [3.625, 9.057, 19.906], [3.761, 1.935, 23.675], [0.262, 3.376, 22.149], [0.269, 2.518, 14.327], [2.229, 4.849, 19.529], [2.009, 4.787, 21.667], [9.28, 2.104, 13.289], [3.763, 8.625, 22.146], [2.012, 2.26, 21.858], [5.511, 7.512, 21.864], [2.008, 10.036, 21.662], [3.571, 7.688, 18.304], [8.805, 4.729, 19.594], [0.259, 9.994, 23.615], [0.262, 7.187, 23.675], [5.315, 5.849, 15.008], [0.14, 1.03, 19.988], [0.262, 8.624, 22.145], [1.732, 3.742, 17.84], [7.261, 3.38, 22.152], [8.945, 10.204, 19.441], [7.262, 7.188, 23.678], [3.762, 3.376, 22.149], [0.286, 3.856, 19.957], [0.266, 2.286, 18.38], [0.263, 1.936, 23.674], [9.01, 6.041, 23.252], [5.513, 2.262, 21.863], [3.441, 4.166, 16.233], [7.35, 7.153, 17.991], [5.512, 6.04, 23.253], [9.011, 2.264, 21.861], [0.26, 4.745, 23.62], [0.314, 0.569, 14.801], [1.517, 0.244, 16.398], [3.74, 3.645, 20.057], [2.011, 7.51, 21.86], [6.081, 5.51, 17.62], [7.26, 8.629, 22.149], [7.608, 3.435, 15.994], [2.422, 3.444, 16.627], [0.658, 5.683, 13.633], [10.235, 5.926, 14.586], [4.99, 1.793, 17.692], [9.088, 0.037, 13.399], [5.621, 4.014, 16.109], [3.338, 0.087, 15.574], [0.047, 8.118, 15.972], [4.481, 6.554, 15.604], [4.962, 1.731, 16.27], [7.241, 6.05, 19.707], [8.127, 6.997, 16.028], [4.303, 6.941, 12.932], [4.307, 1.735, 14.07], [4.159, 1.121, 15.308], [8.74, 3.322, 16.623], [8.954, 3.347, 18.042], [9.428, 6.202, 18.349], [2.053, 1.174, 18.207]]}, "structure_after_r2SCAN": {"cell_angstrom": [10.5, 10.5, 29.0], "elements": "O Si O O O O O O O O O O O Si Si Si O O Si Si O O O O Si Si O Si Si O Si O Si O O O O Si O Si Si O O O Si O O O O O Si O O O O O O O Si O Si O Si O O Si Si Si Si O O O Hf O O Hf Hf O O O O O O O O O O O O Hf O O O Hf O Hf O O O O O O Hf O Hf O O Hf Hf Hf O O Hf O O O Hf Hf O O O O Hf O Hf Hf O Hf O Hf O Hf O O Hf Hf O O O Hf O O O Hf O B B O B Tm Tm O O B O O O O O B B O O O", "tags": "01100111000100001100110111110001100100111000001010010110000111100011001111121122222111212221111211212221112211212222112211212122112221122211121211111111111111111111", "positions_angstrom": [[9.02, 7.674, 6.204], [9.587, 7.281, 14.972], [3.003, 7.088, 10.894], [6.569, 7.898, 8.814], [5.704, 0.952, 7.855], [5.676, 3.039, 17.845], [5.424, 8.687, 11.372], [2.697, 1.899, 9.567], [7.184, 9.766, 6.266], [5.627, 4.313, 5.638], [6.888, 3.154, 7.522], [0.578, 4.435, 12.725], [9.786, 10.264, 6.163], [10.114, 6.482, 6.542], [3.222, 9.884, 6.484], [6.782, 3.162, 5.894], [9.164, 8.08, 13.531], [2.384, 8.86, 12.731], [4.653, 4.762, 6.903], [9.652, 3.538, 6.178], [5.642, 6.178, 10.543], [0.909, 5.852, 10.487], [3.261, 10.345, 8.036], [5.261, 2.814, 9.864], [5.571, 7.167, 11.852], [2.352, 6.09, 9.828], [2.07, 9.945, 10.36], [8.447, 7.39, 12.194], [9.175, 4.836, 8.8], [6.327, 1.685, 5.404], [5.993, 0.391, 6.331], [6.953, 10.254, 10.078], [1.633, 10.061, 11.924], [0.166, 2.249, 6.037], [3.303, 5.57, 6.479], [9.274, 6.045, 11.933], [5.41, 5.811, 7.869], [2.508, 6.942, 6.896], [2.294, 0.968, 12.554], [3.844, 1.556, 12.459], [7.676, 8.923, 9.497], [2.224, 7.022, 8.488], [3.272, 8.268, 6.403], [9.987, 6.098, 8.134], [8.67, 9.215, 6.694], [1.891, 0.118, 5.862], [8.421, 8.215, 10.793], [4.352, 3.371, 7.74], [4.817, 0.645, 11.559], [10.084, 5.055, 5.731], [0.534, 0.724, 6.566], [9.645, 4.128, 10.207], [1.067, 7.062, 6.184], [0.064, 10.027, 11.975], [6.965, 6.989, 12.642], [8.748, 9.251, 8.316], [8.274, 3.358, 5.322], [9.363, 3.619, 7.761], [5.638, 2.512, 8.328], [3.607, 3.013, 11.768], [6.115, 10.155, 11.503], [7.124, 10.297, 12.72], [10.34, 5.029, 11.333], [4.597, 10.316, 5.764], [0.81, 0.624, 8.195], [6.348, 6.304, 9.069], [3.629, 3.12, 10.132], [2.852, 7.346, 12.478], [2.168, 0.381, 9.085], [7.698, 5.417, 9.064], [10.284, 3.082, 15.727], [3.083, 4.626, 9.728], [0.398, 7.786, 17.746], [7.647, 8.778, 19.794], [2.2, 9.09, 17.513], [2.309, 0.8, 22.957], [2.102, 10.255, 19.307], [2.006, 6.615, 18.334], [4.058, 7.199, 23.389], [4.058, 10.006, 23.33], [7.556, 10.008, 23.337], [7.559, 1.949, 23.388], [4.058, 4.757, 23.335], [7.579, 0.664, 18.867], [7.533, 3.538, 19.801], [5.851, 8.37, 17.901], [9.298, 4.803, 21.381], [10.428, 0.523, 17.345], [9.307, 7.525, 21.574], [9.307, 0.803, 22.96], [5.806, 10.051, 21.376], [2.17, 2.309, 15.616], [4.283, 6.066, 19.083], [6.045, 9.954, 19.247], [0.59, 8.873, 19.609], [2.308, 6.051, 22.962], [4.923, 0.786, 18.284], [1.832, 6.384, 13.294], [9.297, 10.052, 21.375], [9.103, 8.742, 17.805], [7.556, 4.759, 23.343], [5.807, 4.803, 21.38], [5.809, 0.802, 22.961], [4.0, 7.28, 15.98], [5.881, 4.623, 19.169], [3.908, 9.039, 19.626], [4.058, 1.947, 23.387], [0.559, 3.388, 21.862], [0.545, 2.406, 14.044], [2.528, 4.854, 19.245], [2.306, 4.799, 21.379], [9.49, 2.048, 13.082], [4.06, 8.637, 21.858], [2.309, 2.272, 21.57], [5.808, 7.524, 21.576], [2.305, 10.048, 21.374], [3.855, 7.683, 18.007], [9.094, 4.719, 19.312], [0.556, 10.007, 23.327], [0.559, 7.199, 23.387], [5.668, 5.837, 14.764], [0.462, 1.055, 19.729], [0.559, 8.636, 21.857], [2.058, 3.737, 17.542], [7.558, 3.392, 21.864], [9.252, 10.242, 19.149], [7.56, 7.201, 23.39], [4.059, 3.388, 21.861], [0.59, 3.856, 19.67], [0.582, 2.308, 18.114], [0.56, 1.948, 23.386], [9.307, 6.053, 22.965], [5.81, 2.275, 21.575], [3.728, 4.124, 15.893], [7.612, 7.213, 17.836], [5.809, 6.052, 22.965], [9.308, 2.276, 21.573], [0.557, 4.757, 23.332], [0.492, 0.488, 14.62], [1.79, 0.206, 16.149], [4.029, 3.654, 19.776], [2.308, 7.522, 21.572], [6.372, 5.526, 17.381], [7.558, 8.642, 21.861], [7.913, 3.387, 15.724], [2.712, 3.414, 16.317], [0.753, 5.626, 13.553], [10.299, 5.87, 14.461], [5.276, 1.796, 17.483], [9.133, 0.021, 13.354], [5.923, 4.001, 15.86], [3.634, 0.031, 15.383], [0.281, 8.075, 15.739], [4.81, 6.562, 15.304], [5.274, 1.68, 16.067], [7.532, 6.041, 19.489], [8.294, 7.056, 15.866], [4.356, 6.97, 12.929], [4.497, 1.738, 13.918], [4.431, 1.085, 15.136], [9.062, 3.306, 16.333], [9.278, 3.364, 17.746], [9.706, 6.222, 18.114], [2.336, 1.17, 17.916]]}, "notes_on_the_results": {"known_limit": "Where our DFT code holds a lanthanide's 4f shell in the core, it uses pslibrary's PAW files with an added f projector. That projector was set by agreement with VASP, so a repeat in VASP isn't wholly independent. "}, "run_times": ["melt and quench of 2 cells with the learned potential PET-MAD, 64 runs (164 atoms): 2,099 to 4,952 s each on 4 vCPUs (AMD EPYC, Intel Xeon).", "r²SCAN relaxation in our DFT code, 128 runs (164 atoms): 104 to 811 s each on 16 vCPUs (AMD EPYC, Intel Xeon).", "HSE06 single point in our DFT code, 4 runs (164 atoms): 453 to 1,046 s each on 16 vCPUs (AMD EPYC, Intel Xeon)."]}